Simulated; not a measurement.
{"formula": "PdRu2O6", "space_group": "P321", "property": "relaxed structure and formation energy", "method": {"name": "r²SCAN", "program": "dft", "known_error": "On oxides and halides in our tests, it missed measured formation enthalpies by 0.07 eV per atom and volumes by 1% on average. Its competing phases and elements may have used any of our builds. Put on one zero, their energies agreed within 0.13 meV per atom in nine of ten, but about one magnetic run in fifty ended in another state."}, "notes": ["A learned potential took the relaxation's first steps, and DFT finished it. No distortion of lower symmetry was looked for, except any that an order of spins or orbitals brings, so the crystal may be unstable against one.", "The hull is built from a list of measured and predicted phases of these elements, in the same method. Most of those were relaxed by a learned potential and then loosely by DFT, which in a few left the potential's cell as it was.", "In our tests the cohesive energies of 22 transition metals missed by 0.4 eV per atom on average, and a compound carries its elements' errors in proportion.", "The states at the Fermi level are averaged over about 0.1 eV.", "A label such as Pd1 counts that element's sites, in the structure's order.", "The formation energy is relative to fcc Pd (ferromagnetic in r²SCAN, unlike the real metal; the moments lower that metal by about 10 meV per Pd atom), hcp Ru and O₂ molecules.", "Our list of phases has no other structure of this formula, so none was compared.", "Without a U, r²SCAN can turn an insulating oxide or halide with moments into a metal.", "The calculation leaves out spin–orbit coupling, which is strong on Ru, and can change or remove the moments, and with them the order and any gap.", "r²SCAN can give a metal moments that are too large, or that the real one lacks, and can choose the wrong order."], "structure": {"cell": {"a": 8.636, "c": 4.338}, "sites": [["Pd", "1a", 0, 0, 0], ["Pd", "2d", "1/3", "2/3", 0.4955], ["Ru", "3e", 0.3514, 0, 0], ["Ru", "3f", 0.6867, 0, 0.5], ["O", "6g", 0.1058, 0.5697, 0.2474], ["O", "6g", 0.1067, 0.2287, 0.2412], ["O", "6g", 0.2124, 0.4373, 0.7412]], "relaxed_in": "r²SCAN", "before_relaxation": {"source": "a calculated one from the Alexandria database", "space_group": "P321", "cell": {"a": 8.771, "c": 4.355}, "sites": [["Pd", "1a", 0, 0, 0], ["Pd", "2d", "1/3", "2/3", 0.4985], ["Ru", "3e", 0.3499, 0, 0], ["Ru", "3f", 0.6841, 0, 0.5], ["O", "6g", 0.1038, 0.568, 0.2481], ["O", "6g", 0.1076, 0.2293, 0.2439], ["O", "6g", 0.2108, 0.4358, 0.7457]]}}, "values": {"formation_energy_eV_per_atom": -0.925, "energy_above_hull_meV_per_atom": 38, "cohesive_energy_eV_per_atom": 4.67, "band_gap_eV": 0.0, "states_at_fermi_level_per_eV_per_atom": 0.33, "unenhanced_sommerfeld_coefficient_mJ_per_K2_per_mol_of_atoms": 0.79, "density_g_per_cm3": 7.19, "volume_Å3_per_atom": 10.38, "magnetic_order": "ferrimagnetic", "kind_of_order_is_decided_in_this_method": true, "net_moment_μB_per_formula_unit": 0.01, "dimensions_of_bonding": 3, "is_polar": false, "nearest_neighbours_Å": {"Ru–O": 1.92, "Pd–O": 2.01}, "neighbours": {"Pd1 and Pd2": "6 O at 2.01 to 2.02 Å [PdO₆ octahedron, angles 82 to 95°]", "Ru1 and Ru2": "6 O at 1.92 to 2.01 Å [RuO₆ octahedron, angles 82 to 98°]", "O1, O2 and O3": "2 Ru at 1.92 to 2.01 Å and 1 Pd at 2.01 to 2.02 Å"}, "shortest_distances_of_other_pairs_Å": {"Pd–Ru": 2.97, "Ru–Ru": 3.61}, "lowest_mixture_of_other_formulas": [{"formula": "PdRuO4", "space_group": "P2/m", "share_of_atoms": 0.667, "formation_energy_eV_per_atom": -0.848, "structure_is_from": "OQMD"}, {"formula": "RuO2", "space_group": "P4_2/mnm", "share_of_atoms": 0.333, "formation_energy_eV_per_atom": -1.193, "structure_is_from": "the Materials Project"}], "energy_above_that_mixture_meV_per_atom": 38}, "notes_on_the_results": {"notes": ["Through its 6 O, each Pd shares edges with 3 Ru, and corners with 6 Ru. Through its 6 O, Ru1 shares an edge with 1 Pd, and corners with 4 Pd and 6 Ru (Ru–O–Ru 133°). Through its 6 O, Ru2 shares edges with 2 Pd, and corners with 2 Pd and 6 Ru (Ru–O–Ru 133°).", "Its opposed Ru moments are equal, as in an antiferromagnet, and it counts as ferrimagnetic only because no symmetry relates their sites."]}, "run_times": {"relaxation_and_ground_state": ["The learned potential PET-MAD, first guess at the structure, which DFT may not use (27 atoms): 48 s on 4 vCPUs (AMD EPYC).", "r²SCAN single point (27 atoms, 36 k-points, spin-polarised): 14 min on 4 vCPUs (Intel Xeon).", "r²SCAN single point (27 atoms, 128 k-points, spin-polarised, light settings): 89 s on 16 vCPUs (AMD EPYC).", "r²SCAN relaxation, 2 runs (27 atoms, 180 k-points, spin-polarised): 31 s (6 steps) and 2.1 min (2 steps) on 16 vCPUs.", "r²SCAN single point (27 atoms, 128 k-points, light settings): 34 s on 4 vCPUs (Intel Xeon).", "r²SCAN single point, 14 runs (spin-polarised): from 11 s (27 atoms, 128 k-points, light settings) to 68 s (54 atoms, 4×4×4 k-mesh, light settings) on 16 vCPUs, summing to 6.5 min.", "r²SCAN single point with band energies (27 atoms, 360 k-points, bands at 138 k-points, spin-polarised): 3.5 min on 16 vCPUs (Intel Xeon).", "Together these used 4.8 vCPU-hours."]}}